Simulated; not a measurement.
{"formula": "Bi2FeTiO6", "space_group": "Pm", "property": "band gap and magnetic moments under pressure", "method": {"name": "r²SCAN+U (U = 2.5 eV on Fe and 1.4 eV on Ti), from cells of slightly less and more volume with the shape and atoms relaxed, at 0 K", "program": "dft", "known_error": "In our tests of r²SCAN on nine mostly stiff crystals without moments, the gap's dE/d ln V was on average 1.0 eV from the measured one and its dE/dP 7 meV per GPa, though a soft crystal's error per GPa can be many times that, and those tests say nothing of a magnet's slopes."}, "notes": ["The slopes leave out spin–orbit coupling, which can change them.", "The remaining notes are on the crystal's structure and ground state.", "In our tests on oxides, the gap in r²SCAN with a U missed measured ones by 0.5 eV on average, and was about as often too wide as too narrow.", "With spin–orbit coupling a gap in r²SCAN+U is usually too narrow, so it needn't be nearer the real one than the gap without.", "r²SCAN+U can choose the wrong magnetic order, or give one to a crystal that really has none."], "caution": "Some of these results are doubtful; see the notes after them.", "values": {"gap_slope_with_pressure_meV_per_GPa": -59.2, "gap_slope_with_log_volume_eV": 3.59, "least_direct_gap_slope_with_log_volume_eV": 3.59, "log_moment_slope_with_log_volume": 0.01, "hydrostatic_bulk_modulus_GPa": 60.5}, "structure": {"cell": {"a": 4.851, "b": 5.385, "c": 5.381, "beta": 91.06}, "sites": [["Bi", "1a", 0, 0, 0], ["Bi", "1b", 0.0307, 0.5, 0.5406], ["Fe", "1a", 0.4573, 0, 0.5546], ["Ti", "1b", 0.4256, 0.5, 0.0709], ["O", "1a", 0.8438, 0, 0.62], ["O", "1b", 0.7889, 0.5, 0.0712], ["O", "2c", 0.2868, 0.2596, 0.821], ["O", "2c", 0.2952, 0.2621, 0.3093]], "relaxed_in": "r²SCAN+U (U = 2.5 eV on Fe and 1.4 eV on Ti)", "starting_structure": "a calculated one from the Alexandria database"}, "ground_state": {"method": "r²SCAN+U", "program": "dft", "energy_above_hull_meV_per_atom": 46, "band_gap_eV": 0.94, "band_gap_with_spin_orbit_eV": 0.73, "magnetic_order": "antiferromagnetic"}, "notes_on_the_results": {"notes": ["With 2% less and more volume (steps of 0.02 in ln V), and the shape and atoms relaxed, in the same magnetic order, the pressure changes by +1.29 and −1.13 GPa, which is a bulk modulus of 60.5 GPa. Each 1% of volume changes a by 0.60%, b by 0.22% and c by 0.19%, and the angles too.", "The r²SCAN+U gap changes by −69 meV when squeezed and by +75 meV when stretched, so dE/d ln V is 3.59 eV and dE/dP is −59.2 meV per GPa.", "The least direct gap changes by −69 meV when squeezed and by +75 meV when stretched, so its dE/d ln V is 3.59 eV and its dE/dP is −59.2 meV per GPa.", "The integral of the spin density's size, which is 0.40 μB per atom, changes by −0.03% when squeezed and by +0.03% when stretched, so d ln m/d ln V is 0.01.", "Its elastic constants didn't settle whether the structure is mechanically stable, and these results are for it with its symmetry kept.", "The remaining notes are on the crystal's structure and ground state.", "Another structure of this formula, one from the Materials Project in space group P1, lies 7 meV per atom below the crystal."]}, "run_times": {"this_property": ["r²SCAN+U relaxation in a fixed cell, 9 runs (20 atoms, 150 k-points, spin-polarised): from 52 s (4 steps) to 4.6 min (7 steps) on 16 vCPUs, summing to 24 min.", "r²SCAN+U single point with band energies, 3 runs (20 atoms, 150 k-points, spin-polarised): from 27 s (bands at 27 k-points) to 73 s (bands at 26 k-points) on 16 vCPUs, summing to 2.5 min.", "Together these used 7.0 vCPU-hours."]}}